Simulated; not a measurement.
{"film": "hydrogenated amorphous silicon nitride (SiN:H) with 20% H", "gas": "Ar", "method": "Plane-wave PAW DFT in VASP 6.6.1, at Γ, in fixed periodic cells with one neutral molecule or atom of the gas. The learned potential PET-MAD-S 1.6, with D3, proposed the sites and paths, and chose the optimiser's steps. Any structure here was then relaxed on r²SCAN+rVV10's own forces, with a cutoff of 400 eV and VASP's standard PAW datasets for most non-metals. Those settings also gave the vibrations, and leave multiple bonds such as N₂'s about 1% too long. Energies are single points at those structures, with more accurate datasets and a cutoff of 600 eV, in r²SCAN+rVV10, rev-vdW-DF2, PBE0-D3(BJ) and r²SCAN. The last lacks long-range dispersion, and any of them may prefer another site or path than the first's. Spin is assumed to be absent. Energies have no zero-point or thermal term, unless they say so.", "cells": "The film is modelled by 5 periodic cells, with no surface, which were chosen from 12 for a low energy and a wide gap. Each was built from chosen groups, with no dangling bond, by Wooten, Winer and Weaire's bond switching on our own rough springs, at a chosen 2.5 g/cm³, so its chemistry is assumed, and a deposited film has more defects. The learned potential PET-MAD-S 1.6 then relaxed each, with or without a brief anneal, and kept whichever of 40 or more local disturbances lowered it, and r²SCAN+rVV10 relaxed it to zero stress. Relaxing them left one twofold N, in the fourth. This case tried 5 of them, with their atoms relaxed again in VASP.", "check_against_measurements": "This case has no verdict of its own. r²SCAN+rVV10's medians, with zero-point energy, were compared with measurements by marks that were set beforehand. Plain, melt-quenched amorphous SiO₂ passes, against silica glass. For He, Ne, H₂, O₂, Ar and N₂ the barriers to diffusion are off by 0.11 eV (14%) on average, and the permeabilities, at 200 to 1,000 °C, by a factor of 5. With Kr too, the permeabilities' activation energies are off by 0.16 eV (19%). Ar's barriers are too high, and O₂'s and N₂'s too low. SiO₂ of ordinary density that was built by bond switching is too open: its permeabilities are about 30 times too high, and their activation energies just miss their mark of 25%. A looser set of four barriers to diffusion, whose real films may differ from these cells, is off by 44%, and misses its mark of 35%. He's in amorphous ZrSiO₄ is within 1%, and water's is too low by under 10% in SiO₂ and by about a quarter in porous SiCOH, but H₂'s in hydrogenated carbon is six times too high. Against membranes that probably have pores or defects, with no mark, the activation energies of He and H₂ in SiC:H are six to eight times too high, and in the most methylated SiCOH, He's is about 20% too high and CO₂'s a third of the measured one. So a deposited film may pass a gas far more easily than these cells do.", "known_errors": "These are of the barrier to permeation in r²SCAN+rVV10, with percentages of the values' mean size. A case's cells scatter by 0.42 eV (37%) on average, as a standard deviation, so a median of five is itself rough. In cells of 22 films, nearly all of light elements, eight k-points or single points in a second code (our DFT code) each moved it by under 0.01 eV (under 1%) on average. Relaxing at the final settings moved it by 0.02 eV (1%), mostly through one cell that fell by a fifth. In the learned potential, eight copies of the cell with one molecule lowered it by 0.04 eV (3%) on average, and by up to 0.12 eV, in the 20 that converged. A harder search from another seed gave the same value, to 0.03 eV, in 24 of 28 cells, a lower one in two, a higher one in one, and no path in one. ", "film_alone": {"atoms_in_a_cell": {"Si": 44, "N": 62, "H": 26}, "density_g_per_cm3": 2.52, "median_gap_at_Γ_eV": {"r²SCAN+rVV10": 4.0, "rev-vdW-DF2": 3.49, "PBE0-D3(BJ)": 5.73, "r²SCAN": 4.16}}, "definitions": "A cell's path is the lowest that was found on which the gas can go on without end, in any one direction, through the periodic film. A window is a narrow place between two voids, and a top is a maximum of the energy along a path. The barrier to permeation is the highest top's energy minus the free gas's, and is negative where the whole path lies below that. The barrier to diffusion is that top's energy minus the cell's lowest site's, for a gas that has come to equilibrium among the sites. The gas has to stay whole, with no new covalent bond, though it may bind to a metal's ion, and H₂O, NH₃, HF and H₂ to any cation. Nothing here includes pinholes, cracks, grain boundaries, pores wider than a cell or transport after a reaction, any of which can carry far more in a real film. The potential searched the windows, dropping any hop in which the gas reacts, and it alone shows that a path joins up. DFT converged those of its tops that could be the highest, and their rivals, and then relaxed to both sides of the highest. A ring is a loop of the film's bonds at that top. The gas is followed in straight lines from the top to the minima on both sides, and may cross the smallest ring well before or after the top, which counts only if that ring is still whole. A larger ring is also named if one was found around the gas at the top. A top's lowest vibration is taken for the one along the path, and is left out. The gas's vibrations are harmonic, with the film held. One whose force constant is negative or under 0.05 eV/Å² is listed as soft, and is raised to that wherever it's used. The film's strain energy is that of its atoms as they stand, with the gas taken away, minus the relaxed film's. Two of the film's atoms count as bonded up to 0.33 Å beyond their covalent radii's sum, but not a metal to a metal, Si or Ge, nor two cations that only share an edge. A bond is listed as broken or made only if their distance also changes by more than 0.5 Å.", "cells_with_a_value": 5, "median_barrier_to_permeation_eV": {"r²SCAN+rVV10": 3.18, "rev-vdW-DF2": 3.11, "PBE0-D3(BJ)": 3.06, "r²SCAN": 3.48}, "methods_with_dispersion_agree_on_that": {"on_the_sign": true, "spread_eV": 0.12, "as_a_percent_of_r²SCAN+rVV10's": 4}, "median_barrier_to_diffusion_eV": {"r²SCAN+rVV10": 2.76, "rev-vdW-DF2": 2.58, "PBE0-D3(BJ)": 2.67, "r²SCAN": 2.8}, "r²SCAN+rVV10's_medians_with_the_gas's_zero-point_energy_eV": {"permeation": 3.22, "diffusion": 2.77}, "rough_permeability": {"about": "By transition-state theory at each cell's highest top alone: (kT/h) × (q_top/q_gas) × exp(−E/kT) × L²/(3V) ÷ RT. E is the barrier to permeation with no zero-point energy, L the path's repeat and V the cell's volume. q_top is the partition function of the gas's vibrations there, less the lowest, and q_gas the free ideal gas's in a unit volume, both from the bottoms of their wells. Every method takes r²SCAN+rVV10's vibrations. For a dilute gas, the flux through a film is this times the difference in pressure, divided by the thickness. It leaves out other paths and tops, tunnelling, the film's own motion and any change in the film on heating. It's therefore uncertain by a power of ten at best, and by many where the barrier is high, the film is cold or the cells differ.", "median_log10_of_mol_per_m_s_Pa": {"25 °C": {"r²SCAN+rVV10": -68.6, "rev-vdW-DF2": -67.3, "PBE0-D3(BJ)": -66.5, "r²SCAN": -73.6}, "200 °C": {"r²SCAN+rVV10": -48.6, "rev-vdW-DF2": -47.7, "PBE0-D3(BJ)": -47.2, "r²SCAN": -51.7}, "400 °C": {"r²SCAN+rVV10": -38.4, "rev-vdW-DF2": -37.8, "PBE0-D3(BJ)": -37.5, "r²SCAN": -40.6}}, "r²SCAN+rVV10's_in_each_cell": {"25 °C": [-59.3, -103.1, -68.6, -83.2, -41.4], "200 °C": [-42.7, -70.3, -48.6, -57.7, -31.3], "400 °C": [-34.3, -53.7, -38.4, -44.7, -26.2]}}, "by_cell": {"cell 1": {"search": "The potential tried 71 windows and relaxed 9 hops among 20 sites, in 7,755 force calls. The path repeats after 11.0 Å. DFT was run at 1 of its 6 tops, and at 0 of rival paths.", "highest_top": {"energy_above_the_free_gas_eV": {"r²SCAN+rVV10": 2.63, "rev-vdW-DF2": 2.71, "PBE0-D3(BJ)": 2.48, "r²SCAN": 2.89}, "r²SCAN+rVV10": {"it_is": "a converged saddle", "zero-point_energy_above_the_free_gas's_eV": 0.03, "gas's_wavenumbers_per_cm": [210, 330], "nearest_contacts_Å": "Ar···H 2.22, Ar···H 2.28, Ar···H 2.40, Ar···H 2.40, Ar···H 2.46, Ar···N 2.49", "gas's_Bader_charge": -0.05, "from_its_centre_to_the_untouched_film's_nearest_atom_Å": 1.36, "film's_largest_move_Å": "H 1.02", "film's_strain_energy_eV": 0.87, "film's_bonds_changed": "none", "film's_atoms_within_4_Å_of_that_centre": "H 1.09 0.71 -1.80; H -1.08 0.93 1.78; H -1.43 0.97 -1.65; H -0.82 -1.29 1.85; H 1.82 0.63 1.54; N 1.64 -0.13 -1.87; N 1.28 0.53 2.40; N -2.70 -0.70 0.12; Si 0.25 -0.79 2.73; Si -2.46 0.52 1.50; Si 2.74 -0.79 -0.77; Si -2.59 0.09 -1.45; N 2.18 -2.19 0.08; N 3.35 0.44 0.25; H -2.02 2.86 -1.12; Si 1.53 -1.02 -3.28; N -3.16 1.98 0.87; N 1.34 -2.14 2.89; H -0.38 3.71 1.12; N -2.59 -1.02 -2.73; H 2.70 2.79 -0.67"}}, "barrier_to_diffusion_eV": {"r²SCAN+rVV10": 2.42, "rev-vdW-DF2": 2.41, "PBE0-D3(BJ)": 2.27, "r²SCAN": 2.42}, "the_step_across_that_top_in_r²SCAN+rVV10": {"gas's_move_Å": 4.6, "film's_largest_move_Å": 0.4, "smallest_ring_found_that_the_gas_passes_through": "Si₈N₈", "top_above_the_minima_on_its_two_sides,_at_the_relaxations'_settings_eV": [1.64, 2.44]}}, "cell 2": {"search": "The potential tried 72 windows and relaxed 17 hops among 27 sites, in 13,835 force calls. The path repeats after 10.8 Å. DFT was run at 1 of its 5 tops, and at 3 of rival paths.", "highest_top": {"energy_above_the_free_gas_eV": {"r²SCAN+rVV10": 5.23, "rev-vdW-DF2": 5.17, "PBE0-D3(BJ)": 5.1, "r²SCAN": 5.5}, "r²SCAN+rVV10": {"it_is": "a converged saddle", "zero-point_energy_above_the_free_gas's_eV": 0.03, "gas's_wavenumbers_per_cm": [210, 280], "nearest_contacts_Å": "Ar···H 2.01, Ar···Si 2.42, Ar···H 2.42, Ar···N 2.58, Ar···H 2.74, Ar···N 2.75", "gas's_Bader_charge": -0.04, "from_its_centre_to_the_untouched_film's_nearest_atom_Å": 1.12, "film's_largest_move_Å": "H 2.50", "film's_strain_energy_eV": 3.82, "part_of_that_which_stays_once_the_film_is_relaxed_without_the_gas_eV": 0.15, "film's_bonds_changed": "none", "film's_atoms_within_4_Å_of_that_centre": "H -2.00 -0.19 0.12; Si 1.47 -0.87 -1.72; H 1.98 0.44 -1.33; N -2.28 -0.98 0.71; H -0.91 1.93 -1.72; N 2.53 0.36 1.02; H 0.72 -1.61 2.12; N 0.49 1.95 1.97; Si 1.56 0.58 2.36; N 0.46 -0.02 -2.88; N 0.82 -0.88 2.81; N 0.56 -2.47 -1.95; Si 0.03 1.66 -2.84; H -0.25 -0.54 -3.40; N -1.60 0.50 3.09; Si -2.81 -0.20 2.11; N 3.07 -1.57 -0.86; Si -3.22 -1.74 -0.48; Si -0.96 -3.28 -1.47; Si -0.98 2.15 2.91; Si 3.66 -0.87 0.62; N -1.20 -3.67 0.21; N -2.44 -2.45 -1.87; Si 3.56 1.62 0.44; Si -0.51 -0.67 3.85; H 0.18 3.95 -0.14; Si 1.61 3.28 1.63"}}, "barrier_to_diffusion_eV": {"r²SCAN+rVV10": 4.81, "rev-vdW-DF2": 4.63, "PBE0-D3(BJ)": 4.71, "r²SCAN": 4.83}, "the_step_across_that_top_in_r²SCAN+rVV10": {"gas's_move_Å": 6.1, "film's_largest_move_Å": 1.4, "smallest_ring_found_that_the_gas_passes_through": "Si₇N₇", "top_above_the_minima_on_its_two_sides,_at_the_relaxations'_settings_eV": [3.68, 3.82]}}, "cell 3": {"search": "The potential tried 71 windows and relaxed 11 hops among 23 sites, in 9,269 force calls. The path repeats after 11.1 Å. DFT was run at 1 of its 3 tops, and at 0 of rival paths.", "highest_top": {"energy_above_the_free_gas_eV": {"r²SCAN+rVV10": 3.18, "rev-vdW-DF2": 3.11, "PBE0-D3(BJ)": 3.06, "r²SCAN": 3.48}, "r²SCAN+rVV10": {"it_is": "a converged saddle", "zero-point_energy_above_the_free_gas's_eV": 0.03, "gas's_wavenumbers_per_cm": [220, 310], "nearest_contacts_Å": "Ar···H 2.33, Ar···H 2.44, Ar···N 2.55, Ar···Si 2.58, Ar···N 2.63, Ar···N 2.69", "gas's_Bader_charge": -0.06, "from_its_centre_to_the_untouched_film's_nearest_atom_Å": 1.72, "film's_largest_move_Å": "H 1.25", "film's_strain_energy_eV": 1.35, "film's_bonds_changed": {"made": {"Si–N": 1}}, "film's_atoms_within_4_Å_of_that_centre": "H -1.69 1.15 1.12; H -1.25 -0.88 1.90; N -2.03 1.53 0.25; Si 2.41 0.90 -0.11; N 2.20 0.05 1.45; N 2.11 0.13 -1.67; N -2.55 -0.89 -0.43; N -0.30 -2.22 -1.65; H 2.19 -0.98 1.42; Si 1.12 -1.29 -2.23; H -0.04 -2.79 -0.84; N 0.46 1.92 2.27; Si -2.60 -1.05 1.31; Si -2.94 0.71 -0.93; N 1.88 2.60 -0.01; Si -2.06 -1.90 -1.74; Si 1.57 0.79 2.95; Si 0.74 3.26 1.17; N -2.28 1.41 -2.40; N 0.30 -0.41 -3.57; Si -1.28 0.41 -3.43; H -1.64 0.67 3.28; H -0.64 -2.29 2.92; H -0.15 2.27 3.01; Si -2.19 3.17 0.30"}}, "barrier_to_diffusion_eV": {"r²SCAN+rVV10": 2.76, "rev-vdW-DF2": 2.58, "PBE0-D3(BJ)": 2.67, "r²SCAN": 2.8}, "the_step_across_that_top_in_r²SCAN+rVV10": {"gas's_move_Å": 5.9, "film's_largest_move_Å": 0.9, "smallest_ring_found_that_the_gas_passes_through": "Si₆N₆", "larger_ring_found_around_the_gas_at_the_top": "Si₇N₇", "top_above_the_minima_on_its_two_sides,_at_the_relaxations'_settings_eV": [2.24, 1.55]}}, "cell 4": {"search": "The potential tried 71 windows and relaxed 9 hops among 16 sites, in 8,410 force calls. The path repeats after 15.7 Å. DFT was run at 1 of its 5 tops, and at 0 of rival paths.", "highest_top": {"energy_above_the_free_gas_eV": {"r²SCAN+rVV10": 4.06, "rev-vdW-DF2": 4.07, "PBE0-D3(BJ)": 3.9, "r²SCAN": 4.32}, "r²SCAN+rVV10": {"it_is": "a converged saddle", "zero-point_energy_above_the_free_gas's_eV": 0.04, "gas's_wavenumbers_per_cm": [260, 320], "nearest_contacts_Å": "Ar···H 2.16, Ar···Si 2.45, Ar···N 2.54, Ar···N 2.61, Ar···H 2.73, Ar···N 2.76", "gas's_Bader_charge": -0.05, "from_its_centre_to_the_untouched_film's_nearest_atom_Å": 1.03, "film's_largest_move_Å": "H 1.53", "film's_strain_energy_eV": 1.78, "film's_bonds_changed": "none", "film's_atoms_within_4_Å_of_that_centre": "H 1.57 -0.64 1.34; Si 2.20 -1.07 0.07; N -2.51 0.37 0.09; N -0.83 -0.11 -2.48; H 1.37 2.10 -1.08; N -0.51 1.60 2.19; Si -1.99 0.65 1.83; Si 0.89 0.28 -2.63; Si -2.14 0.70 -1.65; N 2.11 -0.79 -1.71; N 1.05 1.92 -2.03; N -1.66 -0.89 2.52; H -1.12 3.19 -0.41; N 2.00 -2.72 0.37; N -1.75 2.41 -1.75; H -1.19 -0.66 -3.26; Si 0.89 1.10 3.27; N -0.43 3.72 0.13; N 3.71 -0.42 0.55; Si -0.59 3.33 1.77; Si -0.40 -1.69 3.41; N 2.58 1.08 2.64; N 0.37 -2.96 2.49; Si -0.24 3.01 -2.50; Si -3.92 -0.63 0.11"}}, "barrier_to_diffusion_eV": {"r²SCAN+rVV10": 4.37, "rev-vdW-DF2": 4.38, "PBE0-D3(BJ)": 4.2, "r²SCAN": 4.42}, "the_step_across_that_top_in_r²SCAN+rVV10": {"gas's_move_Å": 5.4, "film's_largest_move_Å": 1.1, "smallest_ring_found_that_the_gas_passes_through": "Si₆N₆", "top_above_the_minima_on_its_two_sides,_at_the_relaxations'_settings_eV": [1.93, 3.56]}}, "cell 5": {"search": "The potential tried 71 windows and relaxed 10 hops among 22 sites, in 8,607 force calls. The path repeats after 11.3 Å. DFT was run at 1 of its 4 tops, and at 0 of rival paths.", "highest_top": {"energy_above_the_free_gas_eV": {"r²SCAN+rVV10": 1.58, "rev-vdW-DF2": 1.77, "PBE0-D3(BJ)": 1.45, "r²SCAN": 1.81}, "r²SCAN+rVV10": {"it_is": "a converged saddle", "zero-point_energy_above_the_free_gas's_eV": 0.03, "gas's_wavenumbers_per_cm": [190, 260], "nearest_contacts_Å": "Ar···H 2.23, Ar···H 2.32, Ar···H 2.34, Ar···H 2.44, Ar···H 2.65, Ar···N 2.70", "gas's_Bader_charge": -0.03, "from_its_centre_to_the_untouched_film's_nearest_atom_Å": 1.69, "film's_largest_move_Å": "H 0.74", "film's_strain_energy_eV": 0.63, "film's_bonds_changed": "none", "film's_atoms_within_4_Å_of_that_centre": "H -1.95 1.01 0.36; H 1.81 -1.45 -0.13; H 1.39 1.65 0.91; H -1.17 -1.66 -1.35; H 0.43 2.55 -0.60; N 2.10 -1.46 0.84; N -0.34 -1.97 -1.86; N -0.18 2.89 0.17; Si -1.73 2.34 -0.19; N 2.18 1.36 1.49; Si 3.04 -0.07 1.13; H 1.42 1.58 -2.51; H 2.62 2.10 -0.88; N -1.97 2.18 -1.93; Si -0.22 -1.23 -3.48; H -2.79 -2.29 0.89; Si 0.22 -3.52 -1.23; N 0.93 2.39 -2.89; Si 1.99 -3.08 1.39; H -3.26 0.65 2.12; N -0.95 0.40 -3.86"}}, "barrier_to_diffusion_eV": {"r²SCAN+rVV10": 1.89, "rev-vdW-DF2": 2.07, "PBE0-D3(BJ)": 1.75, "r²SCAN": 1.9}, "the_step_across_that_top_in_r²SCAN+rVV10": {"gas's_move_Å": 5.1, "film's_largest_move_Å": 1.0, "smallest_ring_found_that_the_gas_passes_through": "Si₉N₉", "top_above_the_minima_on_its_two_sides,_at_the_relaxations'_settings_eV": [1.91, 0.68]}}}, "run_times": ["r²SCAN+rVV10 relaxation and vibrations of the free gas, in VASP (1 atoms): 98 s on 16 vCPUs (Intel Xeon).", "single points in r²SCAN+rVV10, then rev-vdW-DF2, then r²SCAN, then PBE0-D3(BJ), in VASP, 16 runs (1 to 133 atoms): 177 to 2,034 s each on 16 vCPUs (AMD EPYC, Intel Xeon).", "r²SCAN+rVV10 relaxation of the film alone, in VASP, 8 runs (132 atoms): 137 to 942 s each on 16 vCPUs (AMD EPYC, Intel Xeon).", "the search for sites and paths with the learned potential PET-MAD-S 1.6, 5 runs (133 atoms): 2,089 to 2,951 s each on 16 vCPUs (AMD EPYC).", "r²SCAN+rVV10 relaxation of the gas at a site, in VASP, 10 runs (133 atoms): 150 to 263 s each on 16 vCPUs (AMD EPYC, Intel Xeon).", "r²SCAN+rVV10 search for the saddle at a top, in VASP, 8 runs (133 atoms): 271 to 744 s each on 16 vCPUs (AMD EPYC, Intel Xeon).", "r²SCAN+rVV10 relaxations from both sides of the highest top, in VASP, 5 runs (133 atoms): 1,142 to 3,846 s each on 16 vCPUs (AMD EPYC, Intel Xeon).", "single points in r²SCAN+rVV10, in VASP, 10 runs (132 atoms): 191 to 352 s each on 16 vCPUs (AMD EPYC, Intel Xeon).", "r²SCAN+rVV10 vibrations of the gas in the held film, in VASP, 10 runs (133 atoms): 378 to 535 s each on 16 vCPUs (AMD EPYC, Intel Xeon)."]}